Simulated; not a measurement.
{"material": "amorphous SiO₂/largely crystalline HfO₂ with an oxide layer of 75% Ta and 25% Y", "family": "dipole layers between amorphous silica and largely crystalline hafnia", "design": {"dopant": "Ta", "codopant": "Y", "share": 25}, "added_cations_1e14_per_cm2": {"Ta": 5.44, "Y": 1.81}, "method": "Learned potentials made this structure. NEP89 quenched the two films, and PET-MAD relaxed them, and then, with every mass set to 25 u, melted the middle of the stack at 5000 K, held it at 3200 K for 4.5 ps, cooled it to 1400 K in 9 ps and then to 100 K, and relaxed it. r²SCAN at 500 eV (PAW, Γ point, dipole correction) then relaxed it for up to 12 steps, towards 0.12 eV/Å. Atoms tagged 0 stayed where the potentials put them, and those tagged 2 moved as one body. The undoped stacks' and crystalline oxides' values were calculated beforehand in the DFT code, with the same PAW files. A threshold shift is the vacuum step of a blank, which is the same stack with a layer of HfO₂, less this stack's.", "check_against_measurements": "This method missed its check: for six elements, differences between mean shifts were 0.32 V off, where 0.25 was allowed and predicting no change gives 0.44. That supports a large change's direction, and not its size. The other quantities are unchecked. Measured with Y alone, in other stacks: −0.14 V for 0.1 nm of its oxide, and −0.22 V for 0.7 nm (Zheng et al., IEEE Transactions on Electron Devices, 2022).", "limits": "There is no silicon channel, gate metal or fixed charge, and the layer was put at the interface by hand. The potentials have no explicit long-range electrostatics. PET-MAD's energies favour large dipoles more than r²SCAN's do, so it probably exaggerates differences between layers. The slab's free faces can set its gap. The melt's height is fixed by an assumed volume for each oxide, which the added thickness mostly repeats.", "note": "This is one small glass. Its step scatters from glass to glass by 0.6 to 1.2 V, depending on the layer, so only the mean of many is a prediction. A state's shares are as the DFT code divides it among the atoms, and another division would give other shares.", "zero_of_the_shifts": "The blank only adds HfO₂ to HfO₂, which should shift nothing, yet its vacuum step lies 0.26 ± 0.05 V from that of the stack with no layer, for an unknown cause. So the zero of these shifts is unsure by about that much, and those from the blank were mostly more negative than the measured ones. This layer's mean shift is negative from the blank and positive from the stack with no layer, so the calculation doesn't show which way it moves a threshold.", "threshold_shift_of_all_cells_V": {"mean": -0.207, "standard_error": 0.069, "cells": 126, "mean_from_the_stack_with_no_layer": 0.056}, "r2SCAN": {"vacuum_step_hafnia_less_silica_eV": -1.455, "slab_gap_eV": 3.842, "highest_filled_state_shares": {"O": 0.95, "Si": 0.0, "Hf": 0.05, "Ta": 0.01, "Y": 0.0}, "lowest_empty_state_shares": {"O": 0.34, "Si": 0.0, "Hf": 0.05, "Ta": 0.6, "Y": 0.0}, "threshold_shift_V": 0.539, "largest_force_left_eV_per_angstrom": 0.09, "dopants": {"Ta": {"effective_coordination_number": 4.79, "oxygen_bond_angstrom": 1.92, "share_of_its_oxygens_on_Si": 0.27, "share_of_its_oxygens_on_Hf": 0.5}, "Y": {"effective_coordination_number": 5.65, "oxygen_bond_angstrom": 2.273, "share_of_its_oxygens_on_Si": 0.1, "share_of_its_oxygens_on_Hf": 0.6}}, "Si_O_Si_bridges": 43, "oxygens_on_one_Si": 10, "O_O_bonds": 0}, "structure_from_the_learned_potentials": {"cell_angstrom": [10.5, 10.5, 30.0], "elements": "O O O O O O O O O O Si O O Si O Si O Si Si Si O O Si O Si Si O O O O O O O O O Si Si Si Si O O O O Si Si Si Si O O O O O O Si O Si Si Si O Si Si O O O Si O O O O O O O O O Hf O O Hf O O O O Hf Hf O Hf Hf O O O O O O O Hf Hf Hf O O O Hf O O O O Hf O O O O O Hf Hf O O O O Hf O O O Hf Hf O O Hf Hf O O O Hf O Hf O O Hf Hf O Hf O Hf O O O O O Ta O O Ta O Y O Ta O O Ta O Ta O O O Y O O Ta O O O O", "tags": "11111101011001100110110011000111111010000000110010101101010001010100000021221212222211112112111112211221111222121222221121212211222221111121221111111111111111111111111111", "positions_angstrom": [[4.909, 4.722, 15.103], [10.494, 3.82, 16.989], [9.564, 9.668, 11.126], [1.139, 0.561, 10.373], [9.907, 5.15, 11.105], [10.347, 4.792, 13.522], [4.453, 9.65, 7.003], [2.715, 8.6, 15.024], [8.537, 1.467, 6.555], [8.141, 7.03, 10.692], [3.401, 5.454, 11.911], [7.376, 3.233, 5.242], [0.946, 4.693, 7.244], [3.634, 2.687, 12.697], [5.946, 0.197, 10.923], [6.876, 3.673, 9.165], [5.668, 2.308, 6.767], [5.833, 0.45, 12.549], [1.482, 2.136, 10.58], [7.638, 4.477, 6.283], [7.507, 4.633, 10.254], [6.983, 2.115, 9.599], [7.037, 1.801, 6.027], [3.736, 7.984, 9.062], [9.756, 10.101, 15.288], [10.342, 10.246, 9.822], [4.227, 7.091, 6.656], [0.634, 2.072, 6.835], [2.06, 8.692, 7.137], [10.062, 7.485, 12.907], [4.91, 1.732, 12.819], [3.935, 5.831, 10.446], [7.115, 0.847, 13.477], [0.422, 2.837, 11.618], [9.144, 1.07, 15.639], [10.15, 5.696, 7.267], [10.043, 6.309, 14.06], [1.544, 3.213, 7.573], [5.978, 0.838, 9.414], [6.539, 0.26, 5.65], [0.088, 8.867, 8.969], [5.784, 6.479, 8.632], [7.687, 3.846, 7.781], [4.573, 2.698, 7.892], [7.011, 7.351, 11.815], [4.799, 7.016, 9.802], [0.469, 8.68, 7.387], [9.09, 5.178, 6.142], [5.664, 7.736, 10.976], [5.279, 3.87, 8.807], [6.595, 6.153, 12.846], [10.352, 9.984, 6.611], [2.904, 2.236, 11.314], [9.315, 8.924, 12.558], [9.738, 0.863, 8.742], [0.404, 4.394, 12.06], [5.798, 6.813, 7.025], [8.764, 5.656, 10.158], [4.536, 1.378, 8.848], [9.944, 0.983, 7.141], [3.575, 8.362, 7.473], [7.697, 8.597, 12.619], [6.461, 5.6, 6.196], [2.794, 2.644, 14.051], [6.073, 9.755, 6.866], [5.01, 9.634, 13.153], [9.519, 5.755, 8.76], [6.605, 8.215, 6.714], [3.15, 3.108, 7.232], [6.627, 10.364, 8.282], [1.504, 2.949, 9.16], [10.481, 7.232, 6.87], [4.64, 1.526, 22.941], [9.794, 6.83, 17.622], [1.138, 8.247, 24.331], [1.135, 9.501, 22.748], [6.478, 8.099, 17.401], [6.386, 5.662, 23.23], [4.24, 4.196, 12.446], [1.14, 6.775, 22.943], [6.386, 4.288, 24.701], [8.134, 9.503, 22.748], [9.887, 5.664, 23.23], [4.639, 2.995, 24.332], [3.957, 10.13, 16.654], [1.215, 4.124, 20.597], [6.326, 2.539, 18.351], [9.872, 5.222, 21.083], [8.137, 6.778, 22.94], [8.091, 5.403, 19.163], [9.942, 0.153, 21.136], [1.141, 4.249, 22.751], [2.798, 5.542, 21.099], [6.38, 10.192, 21.06], [0.93, 5.48, 16.948], [2.487, 7.023, 19.663], [1.196, 9.781, 20.636], [2.889, 1.848, 24.758], [2.887, 4.288, 24.709], [8.398, 2.568, 19.478], [7.886, 4.166, 20.644], [9.883, 1.849, 24.758], [2.889, 7.099, 24.758], [4.489, 6.603, 19.452], [6.898, 5.634, 16.405], [8.177, 7.239, 16.553], [6.574, 10.442, 15.866], [6.387, 9.539, 24.706], [8.138, 1.531, 22.932], [4.638, 6.777, 22.939], [3.072, 3.29, 20.117], [9.885, 0.413, 23.231], [4.726, 4.638, 20.348], [6.386, 7.096, 24.757], [9.887, 7.099, 24.756], [4.644, 9.502, 22.746], [4.635, 4.25, 22.75], [2.887, 0.413, 23.23], [2.641, 0.653, 20.969], [8.838, 8.895, 15.81], [1.136, 1.526, 22.948], [5.055, 8.673, 20.797], [4.639, 8.247, 24.33], [9.541, 0.254, 18.52], [2.888, 9.54, 24.699], [8.137, 2.997, 24.327], [9.716, 2.154, 17.928], [2.839, 4.982, 16.827], [8.137, 4.255, 22.745], [6.392, 1.846, 24.755], [8.137, 8.247, 24.332], [9.886, 4.29, 24.702], [6.39, 0.41, 23.23], [5.175, 4.267, 18.344], [4.474, 1.563, 18.597], [9.491, 6.742, 19.599], [8.269, 10.266, 20.01], [6.365, 5.564, 21.173], [1.137, 2.998, 24.335], [0.645, 7.929, 20.086], [2.888, 5.66, 23.235], [9.882, 9.54, 24.703], [8.311, 8.32, 19.813], [7.302, 3.456, 14.362], [4.716, 9.287, 19.038], [1.948, 10.163, 18.674], [6.603, 5.152, 14.545], [0.713, 10.016, 16.042], [5.628, 2.251, 16.261], [2.71, 1.615, 19.122], [3.532, 6.797, 12.84], [4.813, 6.079, 17.105], [8.528, 6.283, 14.727], [4.144, 8.166, 13.965], [1.858, 5.047, 11.85], [7.9, 2.584, 17.026], [5.737, 9.83, 17.463], [5.261, 7.368, 15.134], [7.234, 1.671, 15.294], [9.861, 9.954, 13.679], [6.128, 3.125, 20.386], [3.015, 8.482, 20.916], [3.539, 3.016, 16.002], [2.094, 1.974, 17.4], [6.841, 0.438, 18.532], [2.266, 9.363, 16.868], [1.072, 5.528, 19.112], [2.402, 7.625, 17.633], [0.682, 2.511, 19.592], [0.578, 6.521, 15.264]]}, "structure_after_r2SCAN": {"cell_angstrom": [10.5, 10.5, 30.0], "elements": "O O O O O O O O O O Si O O Si O Si O Si Si Si O O Si O Si Si O O O O O O O O O Si Si Si Si O O O O Si Si Si Si O O O O O O Si O Si Si Si O Si Si O O O Si O O O O O O O O O Hf O O Hf O O O O Hf Hf O Hf Hf O O O O O O O Hf Hf Hf O O O Hf O O O O Hf O O O O O Hf Hf O O O O Hf O O O Hf Hf O O Hf Hf O O O Hf O Hf O O Hf Hf O Hf O Hf O O O O O Ta O O Ta O Y O Ta O O Ta O Ta O O O Y O O Ta O O O O", "tags": "11111101011001100110110011000111111010000000110010101101010001010100000021221212222211112112111112211221111222121222221121212211222221111121221111111111111111111111111111", "positions_angstrom": [[4.971, 4.846, 15.016], [10.55, 3.975, 16.873], [9.526, 9.728, 11.08], [1.149, 0.568, 10.373], [9.859, 5.173, 11.126], [10.399, 4.872, 13.508], [4.453, 9.65, 7.003], [2.658, 8.783, 14.901], [8.537, 1.467, 6.555], [8.138, 7.078, 10.632], [3.385, 5.495, 11.881], [7.376, 3.233, 5.242], [0.946, 4.693, 7.244], [3.637, 2.74, 12.659], [5.945, 0.208, 10.913], [6.876, 3.673, 9.165], [5.668, 2.308, 6.767], [5.841, 0.517, 12.521], [1.478, 2.148, 10.58], [7.638, 4.477, 6.283], [7.494, 4.654, 10.244], [6.987, 2.116, 9.595], [7.037, 1.801, 6.027], [3.736, 7.984, 9.062], [9.794, 10.247, 15.2], [10.354, 10.259, 9.803], [4.227, 7.091, 6.656], [0.634, 2.072, 6.835], [2.06, 8.692, 7.137], [10.095, 7.561, 12.805], [4.925, 1.803, 12.793], [3.953, 5.848, 10.428], [7.149, 0.933, 13.39], [0.417, 2.859, 11.611], [9.177, 1.222, 15.508], [10.15, 5.696, 7.267], [10.091, 6.411, 13.98], [1.544, 3.213, 7.573], [5.978, 0.838, 9.414], [6.539, 0.26, 5.65], [0.088, 8.867, 8.969], [5.784, 6.479, 8.632], [7.687, 3.846, 7.781], [4.573, 2.698, 7.892], [7.026, 7.43, 11.759], [4.809, 7.034, 9.795], [0.469, 8.68, 7.387], [9.09, 5.178, 6.142], [5.662, 7.8, 10.948], [5.279, 3.87, 8.807], [6.625, 6.227, 12.778], [10.352, 9.984, 6.611], [2.908, 2.258, 11.294], [9.324, 8.993, 12.509], [9.738, 0.863, 8.742], [0.403, 4.422, 12.04], [5.798, 6.813, 7.025], [8.749, 5.678, 10.148], [4.536, 1.378, 8.848], [9.944, 0.983, 7.141], [3.575, 8.362, 7.473], [7.71, 8.661, 12.584], [6.461, 5.6, 6.196], [2.789, 2.722, 14.006], [6.073, 9.755, 6.866], [5.01, 9.717, 13.12], [9.519, 5.755, 8.76], [6.605, 8.215, 6.714], [3.15, 3.108, 7.232], [6.627, 10.364, 8.282], [1.504, 2.949, 9.16], [10.481, 7.232, 6.87], [4.671, 1.681, 22.812], [9.858, 6.99, 17.51], [1.169, 8.402, 24.202], [1.166, 9.656, 22.619], [6.524, 8.229, 17.307], [6.418, 5.818, 23.101], [4.236, 4.246, 12.415], [1.171, 6.931, 22.814], [6.417, 4.443, 24.572], [8.165, 9.658, 22.619], [9.918, 5.819, 23.102], [4.671, 3.15, 24.203], [4.003, 10.262, 16.538], [1.255, 4.293, 20.472], [6.362, 2.679, 18.251], [9.903, 5.387, 20.957], [8.168, 6.934, 22.812], [8.128, 5.598, 19.028], [9.98, 0.316, 21.007], [1.172, 4.405, 22.622], [2.827, 5.71, 20.976], [6.416, 10.32, 20.934], [0.974, 5.636, 16.837], [2.527, 7.191, 19.532], [1.229, 9.933, 20.515], [2.92, 2.003, 24.629], [2.918, 4.444, 24.58], [8.435, 2.748, 19.368], [7.93, 4.36, 20.508], [9.914, 2.004, 24.629], [2.92, 7.254, 24.63], [4.517, 6.747, 19.322], [6.935, 5.786, 16.31], [8.222, 7.38, 16.467], [6.63, 10.557, 15.769], [6.418, 9.694, 24.577], [8.169, 1.686, 22.803], [4.669, 6.933, 22.81], [3.105, 3.455, 20.005], [9.916, 0.568, 23.102], [4.757, 4.792, 20.215], [6.417, 7.252, 24.629], [9.918, 7.254, 24.628], [4.675, 9.657, 22.617], [4.666, 4.406, 22.621], [2.918, 0.568, 23.102], [2.676, 0.798, 20.863], [8.895, 9.046, 15.761], [1.168, 1.681, 22.819], [5.087, 8.814, 20.688], [4.67, 8.402, 24.201], [9.576, 0.431, 18.395], [2.919, 9.695, 24.571], [8.169, 3.152, 24.198], [9.752, 2.325, 17.817], [2.879, 5.155, 16.706], [8.169, 4.41, 22.616], [6.423, 2.001, 24.626], [8.168, 8.403, 24.203], [9.917, 4.446, 24.573], [6.421, 0.566, 23.101], [5.186, 4.394, 18.217], [4.527, 1.692, 18.551], [9.555, 6.911, 19.476], [8.308, 10.432, 19.885], [6.393, 5.741, 21.043], [1.169, 3.154, 24.206], [0.692, 8.081, 19.983], [2.92, 5.816, 23.106], [9.914, 9.695, 24.574], [8.388, 8.497, 19.654], [7.362, 3.561, 14.257], [4.758, 9.424, 18.929], [1.986, 10.328, 18.571], [6.671, 5.251, 14.469], [0.745, 10.23, 15.952], [5.667, 2.367, 16.168], [2.752, 1.768, 19.025], [3.492, 6.84, 12.801], [4.853, 6.224, 17.002], [8.579, 6.417, 14.649], [4.084, 8.266, 13.876], [1.848, 5.072, 11.769], [7.935, 2.725, 16.921], [5.778, 9.952, 17.352], [5.192, 7.529, 15.08], [7.277, 1.782, 15.194], [9.902, 10.033, 13.602], [6.173, 3.307, 20.266], [3.051, 8.636, 20.796], [3.584, 3.176, 15.915], [2.174, 2.11, 17.291], [6.873, 0.577, 18.418], [2.296, 9.536, 16.752], [1.109, 5.691, 18.992], [2.408, 7.798, 17.516], [0.732, 2.68, 19.472], [0.642, 6.679, 15.154]]}, "run_times": ["melt and quench of 2 cells with the learned potential PET-MAD, 64 runs (170 atoms): 2,291 to 6,774 s each on 4 vCPUs (AMD EPYC, Intel Xeon).", "r²SCAN relaxation, 128 runs (170 atoms): 118 to 1,296 s each on 16 vCPUs (AMD EPYC, Intel Xeon).", "HSE06 single point, 4 runs (170 atoms): 442 to 1,157 s each on 16 vCPUs (AMD EPYC)."]}